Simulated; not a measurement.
{"formula": "ZrTiZnGa", "space_group": "I-4m2", "property": "magnetic moments under pressure", "method": {"name": "r²SCAN, from cells of slightly less and more volume with the shape and atoms relaxed, at 0 K", "program": "dft", "known_error": "In our tests of r²SCAN on three strongly magnetic metals, the net moment's fall with pressure was within 12% of the measured one in two of them, but three times too small in YFe₂, and in 29 crystals whose d ln m/d ln V was 1 or more, another meta-GGA found no magnetic order in half, and typically differed by a factor of two in the rest."}, "notes": ["The remaining notes are on the crystal's structure and ground state.", "r²SCAN can give a metal moments that are too large, or that the real one lacks, and can choose the wrong order."], "caution": "The crystal's structure or ground state is in some doubt; see the notes after the results.", "structure": {"cell": {"a": 4.174, "c": 7.814}, "sites": [["Zr", "2a", 0, 0, 0], ["Ti", "2b", 0, 0, 0.5], ["Zn", "2c", 0, 0.5, 0.25], ["Ga", "2d", 0, 0.5, 0.75]], "relaxed_in": "r²SCAN", "starting_structure": "a calculated one from the Alexandria database"}, "values": {"log_moment_slope_with_log_volume": 2.03, "hydrostatic_bulk_modulus_GPa": 113}, "ground_state": {"method": "r²SCAN", "program": "dft", "energy_above_hull_meV_per_atom": 80, "magnetic_order": "antiferromagnetic"}, "notes_on_the_results": {"notes": ["With 2% less and more volume (steps of 0.02 in ln V), and the shape and atoms relaxed, in the same magnetic order, the pressure changes by +2.36 and −2.17 GPa, which is a bulk modulus of 113 GPa. Each 1% of volume changes a by 0.34% and c by 0.33%.", "The integral of the spin density's size, which is 0.29 μB per atom, changes by −4.05% when squeezed and by +4.08% when stretched, so d ln m/d ln V is 2.03.", "The remaining notes are on the crystal's structure and ground state.", "In its magnetic order, a distortion strains the crystal by up to 0.5%, which is averaged out in the structure that is given."]}, "run_times": {"this_property": ["r²SCAN relaxation in a fixed cell, 7 runs (8 atoms, 675 k-points, spin-polarised): from 19 s (2 steps) to 72 s (3 steps) on 16 vCPUs, summing to 4.8 min."]}}